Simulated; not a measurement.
{"series": "Selective deposition: each precursor on bare NiAl(110)", "what_changes": "the precursor", "about": "These values are gathered from the members' own records, and the series may have further members that aren't given here. A pair of members is compared in the methods that have both. The methods disagree on it if two put it in opposite orders, each by more than any stated margin, and it's otherwise too close to tell if one is within that margin. Signs are counted likewise. A percentage is null where the mean size is within the margin. Agreement between methods doesn't show that they're right.", "quantities": [{"quantity": "the whole molecule's adsorption energy, in eV", "methods_and_checks": ["Plane-wave PAW DFT on slabs in the DFT code. Learned potentials proposed the structures, r²SCAN+rVV10 converged them, and any other method is a single point on those. Energies have no zero-point terms. The fastest of the searched reactions is taken for each member, by transition-state theory at 250 °C and 10 Pa, so its sort can change along the series. No rate can exceed the gas's collisions with a site. A star marks what is bound to the surface, and an amorphous face is one small patch, whose sites may not be typical. A product can fall back until its by-product leaves, or until a further step uses it up, which is assumed to take a second. An H atom that splits off an arriving molecule on a metal is assumed not to return. This method's transition states missed our check against measurements: r²SCAN+rVV10 put 18 of 19, mostly of small molecules on silicon and metals, lower against the gas than experiments do, and was off by 0.38 eV on average (76% of their mean size, or 3.7 decades in a rate at 250 °C), and rev-vdW-DF2 by 0.30 eV (59%). A second check judged r²SCAN+rVV10's mean errors by pass marks that we fixed beforehand. Its measurements are mostly of small molecules, and its desorptions mostly of weakly bound ones, near 200 K. The 55 free-energy barriers to desorption from metals were 22% off, mostly too high, which passes, but is no better than guessing one value for all (rev-vdW-DF2 was 30% off, mostly too low, and misses). Without Au and Ag r²SCAN+rVV10's error is 32%, which would miss. The 31 on bare oxides and graphite were 18% off, which passes (rev-vdW-DF2 was 29% off, and misses). The 20 prefactors of desorption were 1.5 decades off, mostly too high, which only just passes, but is no better than guessing one value for all. The 16 free-energy barriers to a first reaction on metals were 26% off, mostly too low, which misses (rev-vdW-DF2 was 26% off, mostly too low, and misses). The 14 free-energy barriers to a layer's decomposition on metals were 51% off, mostly too high, which misses, and is no better than guessing one value for all (rev-vdW-DF2 was 50% off, and misses). The worst was four times too high, in a perfect layer that left its fragments no free site, and 3 more layers gave no value. The 10 chances that a precursor reacts at a collision were 4.2 decades off, too high in 8, which misses, and is no better than guessing one value for all (rev-vdW-DF2 was 4.0 decades off, too high in 8, and misses). About half of those references are our estimates from the dose that saturates a face, whereas the calculation is for its best site. The 12 chances that H₂ or CH₄ reacts at a collision with a metal were 1.6 decades off, too high in 12, which passes (rev-vdW-DF2 was 1.0 decades off, too high in 10, and passes). The 43 full layers' densities were 27% off, which misses. On metals the outcome was right for 42 of 43 molecules that react on heating, and 18 of 27 that leave whole, which misses. Another 5 of its slowest cases hadn't ended. No rate was checked for a precursor of Mo, Ru or Hf, on a native oxide, or for any precursor on a layer. These are calculated steps on ideal slabs, and no forecast of whether or where a film grows, even where the methods agree. A rule that we built on such steps called 22 of 50 published cases of selective deposition rightly (44%), where always saying “no selectivity” gets 25."], "members": [{"member": "Hf(MeCp)₂Me(OMe) [methoxo(methyl)bis(methylcyclopentadienyl)hafnium]", "r²SCAN+rVV10": -1.17, "rev-vdW-DF2": -1.05, "optB88-vdW": -1.28}, {"member": "Hf(NEtMe)₄ [tetrakis(ethylmethylamido)hafnium]", "note": "The bound molecule comes within 2.1 Å of its periodic image, so its energy includes that contact.", "r²SCAN+rVV10": -2.2, "rev-vdW-DF2": -1.97, "optB88-vdW": -2.27}, {"member": "Hf(NMe₂)₄ [tetrakis(dimethylamido)hafnium]", "note": "The bound molecule comes within 2.1 Å of its periodic image, so its energy includes that contact.", "r²SCAN+rVV10": -2.44, "rev-vdW-DF2": -2.14, "optB88-vdW": -2.37}, {"member": "Hf(OtBu)₄ [tetrakis(tert-butoxo)hafnium]", "note": "The bound molecule comes within 2.0 Å of its periodic image, so its energy includes that contact.", "r²SCAN+rVV10": -1.99, "rev-vdW-DF2": -1.59, "optB88-vdW": -2.1}, {"member": "HfCl₄ [hafnium tetrachloride]", "r²SCAN+rVV10": -1.55, "rev-vdW-DF2": -1.38, "optB88-vdW": -1.43}, {"member": "MoCl₅ [molybdenum pentachloride]", "r²SCAN+rVV10": -3.66, "rev-vdW-DF2": -3.08, "optB88-vdW": -3.23}, {"member": "MoF₆ [molybdenum hexafluoride]", "note": "The bound molecule has a bond far longer than in the gas (Mo–F, by 21%), so it's only loosely called whole.", "r²SCAN+rVV10": -3.23, "rev-vdW-DF2": -2.56, "optB88-vdW": -2.85}, {"member": "MoOCl₄ [tetrachlorooxomolybdenum]", "r²SCAN+rVV10": -3.22, "rev-vdW-DF2": -2.77, "optB88-vdW": -2.94}, {"member": "MoO₂Cl₂ [dichlorodioxomolybdenum]", "r²SCAN+rVV10": -2.68, "rev-vdW-DF2": -2.38, "optB88-vdW": -2.52}, {"member": "Ru(EtCp)₂ [bis(ethylcyclopentadienyl)ruthenium]", "note": "The bound molecule comes within 2.9 Å of its periodic image, so its energy includes that contact.", "rev-vdW-DF2": -0.86, "optB88-vdW": -1.09}, {"member": "Ru(dmbd)(CO)₃ [tricarbonyl(2,3-dimethylbutadiene)ruthenium]", "note": "The bound molecule has a bond far longer than in the gas (Ru–C, by 23%), so it's only loosely called whole.", "r²SCAN+rVV10": -1.68, "rev-vdW-DF2": -1.22, "optB88-vdW": -1.17}, {"member": "Ru(tmm)(CO)₃ [tricarbonyl(trimethylenemethane)ruthenium]", "note": "The bound molecule has a bond far longer than in the gas (Ru–C, by 50%), so it's only loosely called whole. Its binding, and the barriers that count from it, are those of a molecule that has already opened or partly come apart.", "r²SCAN+rVV10": -1.71, "rev-vdW-DF2": -1.21, "optB88-vdW": -1.05}, {"member": "RuCp₂ [bis(cyclopentadienyl)ruthenium]", "r²SCAN+rVV10": -0.65, "rev-vdW-DF2": -0.58, "optB88-vdW": -0.72}]}, {"quantity": "the energy of the fastest reaction's top, from the reactants, in eV", "methods_and_checks": ["Plane-wave PAW DFT on slabs in the DFT code. Learned potentials proposed the structures, r²SCAN+rVV10 converged them, and any other method is a single point on those. Energies have no zero-point terms. The fastest of the searched reactions is taken for each member, by transition-state theory at 250 °C and 10 Pa, so its sort can change along the series. No rate can exceed the gas's collisions with a site. A star marks what is bound to the surface, and an amorphous face is one small patch, whose sites may not be typical. A product can fall back until its by-product leaves, or until a further step uses it up, which is assumed to take a second. An H atom that splits off an arriving molecule on a metal is assumed not to return. This method's transition states missed our check against measurements: r²SCAN+rVV10 put 18 of 19, mostly of small molecules on silicon and metals, lower against the gas than experiments do, and was off by 0.38 eV on average (76% of their mean size, or 3.7 decades in a rate at 250 °C), and rev-vdW-DF2 by 0.30 eV (59%). A second check judged r²SCAN+rVV10's mean errors by pass marks that we fixed beforehand. Its measurements are mostly of small molecules, and its desorptions mostly of weakly bound ones, near 200 K. The 55 free-energy barriers to desorption from metals were 22% off, mostly too high, which passes, but is no better than guessing one value for all (rev-vdW-DF2 was 30% off, mostly too low, and misses). Without Au and Ag r²SCAN+rVV10's error is 32%, which would miss. The 31 on bare oxides and graphite were 18% off, which passes (rev-vdW-DF2 was 29% off, and misses). The 20 prefactors of desorption were 1.5 decades off, mostly too high, which only just passes, but is no better than guessing one value for all. The 16 free-energy barriers to a first reaction on metals were 26% off, mostly too low, which misses (rev-vdW-DF2 was 26% off, mostly too low, and misses). The 14 free-energy barriers to a layer's decomposition on metals were 51% off, mostly too high, which misses, and is no better than guessing one value for all (rev-vdW-DF2 was 50% off, and misses). The worst was four times too high, in a perfect layer that left its fragments no free site, and 3 more layers gave no value. The 10 chances that a precursor reacts at a collision were 4.2 decades off, too high in 8, which misses, and is no better than guessing one value for all (rev-vdW-DF2 was 4.0 decades off, too high in 8, and misses). About half of those references are our estimates from the dose that saturates a face, whereas the calculation is for its best site. The 12 chances that H₂ or CH₄ reacts at a collision with a metal were 1.6 decades off, too high in 12, which passes (rev-vdW-DF2 was 1.0 decades off, too high in 10, and passes). The 43 full layers' densities were 27% off, which misses. On metals the outcome was right for 42 of 43 molecules that react on heating, and 18 of 27 that leave whole, which misses. Another 5 of its slowest cases hadn't ended. No rate was checked for a precursor of Mo, Ru or Hf, on a native oxide, or for any precursor on a layer. These are calculated steps on ideal slabs, and no forecast of whether or where a film grows, even where the methods agree. A rule that we built on such steps called 22 of 50 published cases of selective deposition rightly (44%), where always saying “no selectivity” gets 25."], "members": [{"member": "Hf(MeCp)₂Me(OMe) [methoxo(methyl)bis(methylcyclopentadienyl)hafnium]", "note": "Hf(MeCp)₂Me(OMe) → C₁₄H₁₉HfO* + H*, by C–H scission.", "rev-vdW-DF2": 0.0, "optB88-vdW": -0.11}, {"member": "Hf(NEtMe)₄ [tetrakis(ethylmethylamido)hafnium]", "note": "Hf(NEtMe)₄ → C₁₂H₃₁HfN₄* + H*, by C–H scission. The bound molecule comes within 2.1 Å of its periodic image, so its energy includes that contact.", "r²SCAN+rVV10": -1.37, "rev-vdW-DF2": -1.12, "optB88-vdW": -1.35}, {"member": "Hf(NMe₂)₄ [tetrakis(dimethylamido)hafnium]", "note": "Hf(NMe₂)₄ → C₈H₂₃HfN₄* + H*, by C–H scission. The bound molecule comes within 2.1 Å of its periodic image, so its energy includes that contact.", "r²SCAN+rVV10": -1.49, "rev-vdW-DF2": -1.13, "optB88-vdW": -1.23}, {"member": "Hf(OtBu)₄ [tetrakis(tert-butoxo)hafnium]", "note": "Hf(OtBu)₄ → C₁₆H₃₅HfO₄* + H*, by C–H scission. The bound molecule comes within 2.0 Å of its periodic image, so its energy includes that contact.", "r²SCAN+rVV10": -1.09, "rev-vdW-DF2": -0.61, "optB88-vdW": -0.98}, {"member": "HfCl₄ [hafnium tetrachloride]", "note": "HfCl₄ → HfCl₃* + Cl*.", "r²SCAN+rVV10": -1.17, "rev-vdW-DF2": -0.94, "optB88-vdW": -0.99}, {"member": "MoCl₅ [molybdenum pentachloride]", "note": "MoCl₅ → MoCl₄* + Cl*. A path with no barrier was found. Its path starts from a shallow minimum 0.29 eV above the bound molecule in r²SCAN+rVV10, so a molecule that has settled needs at least that much."}, {"member": "MoF₆ [molybdenum hexafluoride]", "note": "MoF₆ → MoF₅* + F*. Another proposed path, which might be lower, came to nothing in DFT. One of its bonds parts where no saddle was located, so its saddle is that of another stage. The bound molecule has a bond far longer than in the gas (Mo–F, by 21%), so it's only loosely called whole.", "r²SCAN+rVV10": -3.19, "rev-vdW-DF2": -2.53, "optB88-vdW": -2.82}, {"member": "MoOCl₄ [tetrachlorooxomolybdenum]", "note": "MoOCl₄ → MoCl₄* + O*. One of its bonds parts where no saddle was located, so its saddle is that of another stage.", "r²SCAN+rVV10": -2.97, "rev-vdW-DF2": -2.29, "optB88-vdW": -2.51}, {"member": "MoO₂Cl₂ [dichlorodioxomolybdenum]", "note": "MoO₂Cl₂ → MoO₂Cl* + Cl*. One of its bonds parts where no saddle was located, so its saddle is that of another stage.", "r²SCAN+rVV10": -2.53, "rev-vdW-DF2": -2.18, "optB88-vdW": -2.31}, {"member": "Ru(EtCp)₂ [bis(ethylcyclopentadienyl)ruthenium]", "note": "Ru(EtCp)₂ → C₁₄H₁₇Ru* + H*, by C–H scission. The bound molecule comes within 2.9 Å of its periodic image, so its energy includes that contact.", "r²SCAN+rVV10": -0.16, "rev-vdW-DF2": 0.02, "optB88-vdW": -0.05}, {"member": "Ru(dmbd)(CO)₃ [tricarbonyl(2,3-dimethylbutadiene)ruthenium]", "note": "Ru(dmbd)(CO)₃ → Ru(dmbd)(CO)₂* + CO*. One of its bonds parts where no saddle was located, so its saddle is that of another stage. The bound molecule has a bond far longer than in the gas (Ru–C, by 23%), so it's only loosely called whole.", "r²SCAN+rVV10": -1.67, "rev-vdW-DF2": -1.21, "optB88-vdW": -1.16}, {"member": "Ru(tmm)(CO)₃ [tricarbonyl(trimethylenemethane)ruthenium]", "note": "Ru(tmm)(CO)₃ → C₇H₅O₃Ru* + H*, by C–H scission. The bound molecule has a bond far longer than in the gas (Ru–C, by 50%), so it's only loosely called whole. Its binding, and the barriers that count from it, are those of a molecule that has already opened or partly come apart.", "r²SCAN+rVV10": -0.88, "rev-vdW-DF2": -0.4, "optB88-vdW": -0.2}, {"member": "RuCp₂ [bis(cyclopentadienyl)ruthenium]", "note": "RuCp₂ → C₁₀H₉Ru* + H*, by C–H scission.", "r²SCAN+rVV10": 0.13, "rev-vdW-DF2": 0.3, "optB88-vdW": 0.31}]}, {"quantity": "the fastest reaction's barrier from the bound molecule, in eV"}, {"quantity": "the fastest reaction's effective free-energy barrier G at 250 °C and 10 Pa, in eV, such that its rate for a site is (kT/h) exp(−G/kT)", "methods_and_checks": ["Plane-wave PAW DFT on slabs in the DFT code. Learned potentials proposed the structures, r²SCAN+rVV10 converged them, and any other method is a single point on those. Energies have no zero-point terms. The fastest of the searched reactions is taken for each member, by transition-state theory at 250 °C and 10 Pa, so its sort can change along the series. No rate can exceed the gas's collisions with a site. A star marks what is bound to the surface, and an amorphous face is one small patch, whose sites may not be typical. A product can fall back until its by-product leaves, or until a further step uses it up, which is assumed to take a second. An H atom that splits off an arriving molecule on a metal is assumed not to return. This method's transition states missed our check against measurements: r²SCAN+rVV10 put 18 of 19, mostly of small molecules on silicon and metals, lower against the gas than experiments do, and was off by 0.38 eV on average (76% of their mean size, or 3.7 decades in a rate at 250 °C), and rev-vdW-DF2 by 0.30 eV (59%). A second check judged r²SCAN+rVV10's mean errors by pass marks that we fixed beforehand. Its measurements are mostly of small molecules, and its desorptions mostly of weakly bound ones, near 200 K. The 55 free-energy barriers to desorption from metals were 22% off, mostly too high, which passes, but is no better than guessing one value for all (rev-vdW-DF2 was 30% off, mostly too low, and misses). Without Au and Ag r²SCAN+rVV10's error is 32%, which would miss. The 31 on bare oxides and graphite were 18% off, which passes (rev-vdW-DF2 was 29% off, and misses). The 20 prefactors of desorption were 1.5 decades off, mostly too high, which only just passes, but is no better than guessing one value for all. The 16 free-energy barriers to a first reaction on metals were 26% off, mostly too low, which misses (rev-vdW-DF2 was 26% off, mostly too low, and misses). The 14 free-energy barriers to a layer's decomposition on metals were 51% off, mostly too high, which misses, and is no better than guessing one value for all (rev-vdW-DF2 was 50% off, and misses). The worst was four times too high, in a perfect layer that left its fragments no free site, and 3 more layers gave no value. The 10 chances that a precursor reacts at a collision were 4.2 decades off, too high in 8, which misses, and is no better than guessing one value for all (rev-vdW-DF2 was 4.0 decades off, too high in 8, and misses). About half of those references are our estimates from the dose that saturates a face, whereas the calculation is for its best site. The 12 chances that H₂ or CH₄ reacts at a collision with a metal were 1.6 decades off, too high in 12, which passes (rev-vdW-DF2 was 1.0 decades off, too high in 10, and passes). The 43 full layers' densities were 27% off, which misses. On metals the outcome was right for 42 of 43 molecules that react on heating, and 18 of 27 that leave whole, which misses. Another 5 of its slowest cases hadn't ended. No rate was checked for a precursor of Mo, Ru or Hf, on a native oxide, or for any precursor on a layer. These are calculated steps on ideal slabs, and no forecast of whether or where a film grows, even where the methods agree. A rule that we built on such steps called 22 of 50 published cases of selective deposition rightly (44%), where always saying “no selectivity” gets 25."], "members": [{"member": "Hf(MeCp)₂Me(OMe) [methoxo(methyl)bis(methylcyclopentadienyl)hafnium]", "note": "Hf(MeCp)₂Me(OMe) → C₁₄H₁₉HfO* + H*, by C–H scission. In r²SCAN+rVV10 that rate is 10^-0.6 s⁻¹. By r²SCAN+rVV10 at 250 °C its H could return within a second, so its rate holds only if that H is carried off.", "r²SCAN+rVV10": 1.41, "rev-vdW-DF2": 1.64, "optB88-vdW": 1.52}, {"member": "Hf(NEtMe)₄ [tetrakis(ethylmethylamido)hafnium]", "note": "Hf(NEtMe)₄ → C₁₂H₃₁HfN₄* + H*, by C–H scission. In r²SCAN+rVV10 that rate is 10^4.1 s⁻¹. By r²SCAN+rVV10 at 250 °C its H could return within a second, so its rate holds only if that H is carried off. The bound molecule comes within 2.1 Å of its periodic image, so its energy includes that contact.", "r²SCAN+rVV10": 0.93, "rev-vdW-DF2": 0.94, "optB88-vdW": 0.93}, {"member": "Hf(NMe₂)₄ [tetrakis(dimethylamido)hafnium]", "note": "Hf(NMe₂)₄ → C₈H₂₃HfN₄* + H*, by C–H scission. In r²SCAN+rVV10 that rate is 10^4.1 s⁻¹. By r²SCAN+rVV10 at 250 °C its H could return within a second, so its rate holds only if that H is carried off. The bound molecule comes within 2.1 Å of its periodic image, so its energy includes that contact.", "r²SCAN+rVV10": 0.93, "rev-vdW-DF2": 0.95, "optB88-vdW": 1.0}, {"member": "Hf(OtBu)₄ [tetrakis(tert-butoxo)hafnium]", "note": "Hf(OtBu)₄ → C₁₆H₃₅HfO₄* + H*, by C–H scission. In r²SCAN+rVV10 that rate is 10^3.3 s⁻¹. By r²SCAN+rVV10 at 250 °C its H could return within a second, so its rate holds only if that H is carried off. The bound molecule comes within 2.0 Å of its periodic image, so its energy includes that contact.", "r²SCAN+rVV10": 1.01, "rev-vdW-DF2": 1.47, "optB88-vdW": 1.11}, {"member": "HfCl₄ [hafnium tetrachloride]", "note": "HfCl₄ → HfCl₃* + Cl*. No value is given, since a reaction is crossed far faster than any lasts, so that the rate would rest on what happens next."}, {"member": "MoCl₅ [molybdenum pentachloride]", "note": "MoCl₅ → MoCl₄* + Cl*. A path with no barrier was found. Its path starts from a shallow minimum 0.29 eV above the bound molecule in r²SCAN+rVV10, so a molecule that has settled needs at least that much. In r²SCAN+rVV10 that rate is 10^4.1 s⁻¹. Even unreacted, the molecule stays bound for over a second."}, {"member": "MoF₆ [molybdenum hexafluoride]", "note": "MoF₆ → MoF₅* + F*. Another proposed path, which might be lower, came to nothing in DFT. One of its bonds parts where no saddle was located, so its saddle is that of another stage. In r²SCAN+rVV10 that rate is 10^4.2 s⁻¹. Even unreacted, the molecule stays bound for over a second. The bound molecule has a bond far longer than in the gas (Mo–F, by 21%), so it's only loosely called whole.", "rev-vdW-DF2": 0.93}, {"member": "MoOCl₄ [tetrachlorooxomolybdenum]", "note": "MoOCl₄ → MoCl₄* + O*. One of its bonds parts where no saddle was located, so its saddle is that of another stage. In r²SCAN+rVV10 that rate is 10^3.4 s⁻¹. By r²SCAN+rVV10 at 250 °C its product mostly falls back, so its rate rests on the assumed further step, and would be higher if that is quicker, as when its parts move apart on the metal or one of them desorbs. Even unreacted, the molecule stays bound for over a second.", "r²SCAN+rVV10": 1.0, "rev-vdW-DF2": 1.27, "optB88-vdW": 1.2}, {"member": "MoO₂Cl₂ [dichlorodioxomolybdenum]", "note": "MoO₂Cl₂ → MoO₂Cl* + Cl*. One of its bonds parts where no saddle was located, so its saddle is that of another stage. No value is given, since a reaction is crossed far faster than any lasts, so that the rate would rest on what happens next. Even unreacted, the molecule stays bound for over a second."}, {"member": "Ru(EtCp)₂ [bis(ethylcyclopentadienyl)ruthenium]", "note": "Ru(EtCp)₂ → C₁₄H₁₇Ru* + H*, by C–H scission. In r²SCAN+rVV10 that rate is 10^2.0 s⁻¹. By r²SCAN+rVV10 at 250 °C its H could return within a second, so its rate holds only if that H is carried off. The bound molecule comes within 2.9 Å of its periodic image, so its energy includes that contact.", "r²SCAN+rVV10": 1.15, "rev-vdW-DF2": 1.33, "optB88-vdW": 1.26}, {"member": "Ru(dmbd)(CO)₃ [tricarbonyl(2,3-dimethylbutadiene)ruthenium]", "note": "Ru(dmbd)(CO)₃ → Ru(dmbd)(CO)₂* + CO*. One of its bonds parts where no saddle was located, so its saddle is that of another stage. In r²SCAN+rVV10 that rate is 10^4.1 s⁻¹. The bound molecule has a bond far longer than in the gas (Ru–C, by 23%), so it's only loosely called whole.", "rev-vdW-DF2": 1.07, "optB88-vdW": 1.14}, {"member": "Ru(tmm)(CO)₃ [tricarbonyl(trimethylenemethane)ruthenium]", "note": "Ru(tmm)(CO)₃ → C₇H₅O₃Ru* + H*, by C–H scission. In r²SCAN+rVV10 that rate is 10^4.2 s⁻¹. By r²SCAN+rVV10 at 250 °C its H could return within a second, so its rate holds only if that H is carried off. The bound molecule has a bond far longer than in the gas (Ru–C, by 50%), so it's only loosely called whole. Its binding, and the barriers that count from it, are those of a molecule that has already opened or partly come apart.", "rev-vdW-DF2": 1.03, "optB88-vdW": 1.23}, {"member": "RuCp₂ [bis(cyclopentadienyl)ruthenium]", "note": "RuCp₂ → C₁₀H₉Ru* + H*, by C–H scission. In r²SCAN+rVV10 that rate is 10^-0.0 s⁻¹. By r²SCAN+rVV10 at 250 °C its H could return within a second, so its rate holds only if that H is carried off.", "r²SCAN+rVV10": 1.36, "rev-vdW-DF2": 1.53, "optB88-vdW": 1.54}]}]}